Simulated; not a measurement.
{"material": "amorphous Si₀.₈Al₀.₂N₁.₂₇ on GaN", "family": "amorphous insulators on GaN and silicon carbide", "design": {"channel": "GaN", "host": "Si", "guest": "Al", "share": 0.2, "nitrogen": 1}, "what": "one cell of amorphous Si₀.₈Al₀.₂N₁.₂₇", "formula": "Al12N76Si48", "method": "Quenched from the melt with the learned potential PET-MAD, which also gave the vibrations, and relaxed with its cell in r²SCAN (our DFT code). The gap with vibrations is from one snapshot, so its difference from the gap at rest is noisy. A gap is at Γ. It passes over one filled level for every 20 anions, and up to as many empty ones that are spread over fewer than ten atoms. The optical permittivity is from r²SCAN in VASP.", "check_against_measurements": {"summary": "Barriers for holes were compared with 18 photoemission values from three groups, mostly of simple oxides on GaN. A change of insulator within one group's values was 0.63 eV off, against 1.03 eV for predicting no change, but among the metal oxides alone it was hardly better than predicting no change. Barriers for electrons failed the same check (1.6 eV off, no better than no change), and oxynitrides, the interface's own dipole and the other properties are unchecked.", "properties": {"barrier for holes": {"bar": "missed, with an error in a change of 0.63 eV, where 0.5 was allowed and predicting no change gives 1.03", "least_change_taken_as_resolved": "0.65 eV"}}, "failed": {"barrier for electrons": "an error in a change of 1.63 eV, against a bar of 0.50 and 1.60 for predicting no change"}}, "known_limit": "Against 12 measured cases on GaN and SiC, ten of this method's conduction edges were within about 0.8 eV, as often high as low. MgO's was about 3 eV too low, and that of an oxide of Al and Ti 1.5 eV too high. So a change in the barrier for electrons between insulators was no better than predicting none.", "caveats": ["By our own rule, a cell is partly crystallised if its cations' strongest Bragg peak is over half a perfect crystal's. Glassy ones have 0.15 to 0.4 of it, and some lie between.", "The hybrid's gaps of these glasses can miss those of real films by about 2 eV either way. Silica's is 9.9 eV against a measured 8.9 (Afanas'ev and Stesmans, 2000), and MgO's barriers on GaN are 2.3 eV for holes and 0.1 for electrons, against a measured 1.2 and 2.8 (Supardan and colleagues, 2019)."], "quench_ps": 13.8, "partly_crystallised": false, "density_g_cm3": 2.677, "optical_permittivity_zz": 3.661, "gap_ev": {"r2scan": 3.294, "hse06": 4.145, "dielectric_dependent_pbe0": 5.098, "dielectric_dependent_pbe0_with_vibrations": 5.012}, "cations": {"Al": {"anions_around": 3.917, "median_bond_angstrom": 1.879}, "Si": {"anions_around": 3.958, "median_bond_angstrom": 1.729}}, "largest_force_left_ev_angstrom": 0.042, "structure_from_learned_potential": {"lattice_angstrom": [[11.92, 0.0, 0.0], [0.0, 11.92, 0.0], [0.0, 0.0, 11.92]], "sites_fractional": [["N", 0.1199, 0.1812, 0.2144], ["Si", 0.2026, 0.58, 0.4775], ["N", 0.7462, 0.2279, 0.6807], ["N", 0.3027, 0.5631, 0.1436], ["Si", 0.3757, 0.4757, 0.6419], ["N", 0.0778, 0.5176, 0.2238], ["Al", 0.8331, 0.1681, 0.5767], ["Si", 0.6205, 0.7363, 0.7518], ["Si", 0.9359, 0.5401, 0.0413], ["N", 0.505, 0.7105, 0.4924], ["Si", 0.018, 0.3491, 0.5076], ["N", 0.9518, 0.6575, 0.1127], ["N", 0.0967, 0.4741, 0.5217], ["N", 0.9488, 0.9059, 0.1647], ["Si", 0.6784, 0.9022, 0.0102], ["N", 0.868, 0.4019, 0.558], ["Si", 0.2169, 0.4975, 0.2377], ["Si", 0.4661, 0.079, 0.5763], ["Si", 0.3693, 0.6218, 0.2594], ["N", 0.1232, 0.6889, 0.5413], ["Al", 0.81, 0.8737, 0.5933], ["N", 0.589, 0.131, 0.279], ["Al", 0.1136, 0.8604, 0.6094], ["N", 0.5417, 0.1651, 0.0409], ["Si", 0.0326, 0.5825, 0.6006], ["N", 0.9957, 0.2144, 0.6076], ["N", 0.5073, 0.4651, 0.5625], ["N", 0.6686, 0.5027, 0.2156], ["Si", 0.556, 0.4418, 0.2856], ["N", 0.1609, 0.7471, 0.1412], ["N", 0.7705, 0.7267, 0.258], ["N", 0.3246, 0.5667, 0.5473], ["Al", 0.3493, 0.8801, 0.8305], ["Si", 0.6126, 0.1797, 0.6918], ["N", 0.3983, 0.6466, 0.9621], ["Si", 0.5855, 0.0771, 0.1474], ["N", 0.6829, 0.3723, 0.0247], ["Si", 0.7892, 0.3643, 0.6866], ["Si", 0.5004, 0.7448, 0.9399], ["N", 0.8898, 0.4348, 0.1274], ["Si", 0.1335, 0.2744, 0.3147], ["Si", 0.5773, 0.514, 0.6868], ["N", 0.7016, 0.8142, 0.484], ["Si", 0.0889, 0.8573, 0.2125], ["Si", 0.6718, 0.2339, 0.3345], ["Si", 0.9573, 0.4489, 0.2554], ["N", 0.7605, 0.2933, 0.2379], ["N", 0.9818, 0.077, 0.4025], ["N", 0.3205, 0.2528, 0.8704], ["N", 0.0263, 0.4979, 0.9416], ["N", 0.5663, 0.0387, 0.6802], ["Si", 0.2286, 0.0921, 0.1918], ["N", 0.1114, 0.3425, 0.7862], ["N", 0.6691, 0.4269, 0.7425], ["N", 0.4686, 0.9953, 0.4611], ["Si", 0.997, 0.7377, 0.4631], ["N", 0.6229, 0.6689, 0.8815], ["Si", 0.3681, 0.2898, 0.2865], ["Si", 0.302, 0.7136, 0.0798], ["Si", 0.1179, 0.4844, 0.8374], ["Si", 0.4526, 0.2932, 0.8688], ["Si", 0.8357, 0.522, 0.4761], ["N", 0.7089, 0.8446, 0.7211], ["Si", 0.2277, 0.0325, 0.6715], ["N", 0.1606, 0.9724, 0.246], ["N", 0.5785, 0.8494, 0.2991], ["N", 0.8144, 0.0209, 0.5607], ["N", 0.4699, 0.4082, 0.9437], ["N", 0.5362, 0.2147, 0.5763], ["N", 0.7932, 0.9528, 0.3241], ["N", 0.0352, 0.7518, 0.3197], ["N", 0.7077, 0.9944, 0.1153], ["Si", 0.5356, 0.0941, 0.9162], ["Si", 0.0696, 0.1155, 0.5042], ["N", 0.8673, 0.5174, 0.3363], ["N", 0.3966, 0.7462, 0.1943], ["N", 0.309, 0.353, 0.6568], ["Si", 0.608, 0.9354, 0.7678], ["N", 0.7922, 0.1823, 0.412], ["Al", 0.728, 0.4191, 0.8898], ["N", 0.9892, 0.3259, 0.3374], ["N", 0.0274, 0.5603, 0.7425], ["N", 0.3393, 0.1485, 0.268], ["N", 0.9636, 0.8382, 0.5597], ["N", 0.8649, 0.3862, 0.806], ["N", 0.3328, 0.8394, 0.9899], ["N", 0.2396, 0.3625, 0.2732], ["N", 0.3335, 0.1142, 0.6184], ["N", 0.637, 0.9904, 0.8982], ["N", 0.9181, 0.6262, 0.5275], ["Si", 0.7158, 0.8334, 0.3364], ["N", 0.3901, 0.3004, 0.4309], ["Si", 0.7508, 0.3992, 0.1441], ["N", 0.7861, 0.8024, 0.001], ["Si", 0.6454, 0.6851, 0.5167], ["Al", 0.2628, 0.1176, 0.9061], ["Si", 0.9257, 0.5092, 0.8344], ["N", 0.4755, 0.3526, 0.2057], ["N", 0.5527, 0.2081, 0.8229], ["N", 0.2412, 0.897, 0.7204], ["Al", 0.2933, 0.2473, 0.5387], ["N", 0.8985, 0.1225, 0.2006], ["N", 0.1343, 0.0101, 0.5666], ["N", 0.705, 0.5797, 0.4423], ["N", 0.5668, 0.8139, 0.0483], ["N", 0.2572, 0.069, 0.0527], ["Si", 0.3631, 0.9743, 0.037], ["Si", 0.4495, 0.5824, 0.4743], ["Al", 0.455, 0.0593, 0.319], ["N", 0.8266, 0.5678, 0.9317], ["Si", 0.8353, 0.9979, 0.1907], ["N", 0.1574, 0.1173, 0.7769], ["Al", 0.5301, 0.8574, 0.4454], ["Al", 0.8648, 0.7757, 0.1403], ["Si", 0.3941, 0.5232, 0.8917], ["N", 0.4496, 0.5293, 0.7543], ["N", 0.4032, 0.0249, 0.8988], ["N", 0.6422, 0.6381, 0.6538], ["Si", 0.7477, 0.6849, 0.9404], ["Al", 0.5392, 0.327, 0.0661], ["Si", 0.0622, 0.6602, 0.2053], ["N", 0.1449, 0.2409, 0.4626], ["Si", 0.8434, 0.0377, 0.4244], ["N", 0.4678, 0.5457, 0.337], ["Si", 0.8738, 0.2253, 0.2934], ["Si", 0.7469, 0.5919, 0.2998], ["Si", 0.2552, 0.3452, 0.7878], ["N", 0.2477, 0.5973, 0.3441], ["Al", 0.0313, 0.0628, 0.2543], ["Si", 0.5054, 0.8377, 0.1795], ["N", 0.2584, 0.4808, 0.8487], ["Si", 0.0723, 0.2196, 0.7332], ["Si", 0.5139, 0.3282, 0.4933], ["N", 0.5017, 0.8208, 0.7995], ["N", 0.6101, 0.3509, 0.3923], ["N", 0.4629, 0.9788, 0.155]]}, "structure_after_r2scan": {"lattice_angstrom": [[12.059, -0.141, 0.004], [-0.141, 11.938, 0.257], [0.004, 0.257, 11.796]], "sites_fractional": [["N", 0.1206, 0.1899, 0.208], ["Si", 0.2036, 0.5795, 0.4795], ["N", 0.7479, 0.2233, 0.682], ["N", 0.2913, 0.5849, 0.1403], ["Si", 0.3749, 0.4653, 0.6354], ["N", 0.0732, 0.5258, 0.2297], ["Al", 0.8329, 0.1651, 0.5788], ["Si", 0.6216, 0.7328, 0.7525], ["Si", 0.9414, 0.5492, 0.0412], ["N", 0.5083, 0.7066, 0.4874], ["Si", 0.0175, 0.3465, 0.5087], ["N", 0.9517, 0.6659, 0.1126], ["N", 0.0974, 0.4708, 0.5217], ["N", 0.9445, 0.9124, 0.1633], ["Si", 0.6771, 0.9027, 0.0109], ["N", 0.8718, 0.397, 0.5588], ["Si", 0.2109, 0.5061, 0.2361], ["Si", 0.4675, 0.0754, 0.5729], ["Si", 0.3672, 0.6254, 0.2597], ["N", 0.1244, 0.6846, 0.5426], ["Al", 0.813, 0.8702, 0.5976], ["N", 0.5891, 0.1319, 0.2762], ["Al", 0.1141, 0.858, 0.6179], ["N", 0.5465, 0.1639, 0.0366], ["Si", 0.0352, 0.5736, 0.6017], ["N", 0.9976, 0.2123, 0.6085], ["N", 0.5058, 0.4603, 0.5558], ["N", 0.6705, 0.5085, 0.2122], ["Si", 0.5547, 0.4453, 0.2782], ["N", 0.1491, 0.7626, 0.1548], ["N", 0.7719, 0.7302, 0.2591], ["N", 0.3269, 0.5645, 0.5447], ["Al", 0.3507, 0.871, 0.8388], ["Si", 0.613, 0.1773, 0.6891], ["N", 0.4111, 0.6402, 0.9433], ["Si", 0.5883, 0.0764, 0.1462], ["N", 0.6826, 0.3787, 0.0239], ["Si", 0.7921, 0.3601, 0.688], ["Si", 0.5155, 0.7296, 0.9411], ["N", 0.8885, 0.4431, 0.1282], ["Si", 0.1319, 0.2784, 0.3105], ["Si", 0.5769, 0.5053, 0.6815], ["N", 0.7044, 0.8123, 0.4857], ["Si", 0.0766, 0.8676, 0.2224], ["Si", 0.6705, 0.235, 0.3333], ["Si", 0.9533, 0.4527, 0.2573], ["N", 0.7604, 0.2972, 0.2364], ["N", 0.9797, 0.081, 0.4031], ["N", 0.3267, 0.2489, 0.8645], ["N", 0.0311, 0.4961, 0.948], ["N", 0.5661, 0.0361, 0.6788], ["Si", 0.2256, 0.0981, 0.1912], ["N", 0.1108, 0.3331, 0.7954], ["N", 0.6715, 0.4215, 0.7357], ["N", 0.4699, 0.9924, 0.4585], ["Si", 0.9964, 0.7372, 0.473], ["N", 0.6348, 0.6642, 0.8845], ["Si", 0.3649, 0.2946, 0.282], ["Si", 0.2812, 0.737, 0.1041], ["Si", 0.1209, 0.475, 0.8432], ["Si", 0.4563, 0.2948, 0.8621], ["Si", 0.8368, 0.5206, 0.4789], ["N", 0.7104, 0.8434, 0.7241], ["Si", 0.2299, 0.0283, 0.6719], ["N", 0.1513, 0.9811, 0.2506], ["N", 0.5834, 0.8477, 0.2978], ["N", 0.8177, 0.018, 0.5645], ["N", 0.4697, 0.4016, 0.9448], ["N", 0.5378, 0.2119, 0.5707], ["N", 0.7936, 0.956, 0.3256], ["N", 0.0252, 0.7564, 0.3275], ["N", 0.7076, 0.9948, 0.1147], ["Si", 0.5356, 0.0924, 0.9136], ["Si", 0.0683, 0.1144, 0.5052], ["N", 0.8657, 0.5188, 0.3378], ["N", 0.3884, 0.7584, 0.2077], ["N", 0.2988, 0.3475, 0.65], ["Si", 0.6093, 0.9321, 0.7684], ["N", 0.7905, 0.1823, 0.4125], ["Al", 0.7264, 0.4193, 0.8851], ["N", 0.9877, 0.3268, 0.3366], ["N", 0.0344, 0.5507, 0.7441], ["N", 0.3371, 0.1525, 0.2658], ["N", 0.9658, 0.8327, 0.5702], ["N", 0.8618, 0.3893, 0.8103], ["N", 0.3198, 0.8397, 0.9998], ["N", 0.2381, 0.3697, 0.2674], ["N", 0.3356, 0.1086, 0.6124], ["N", 0.6362, 0.9909, 0.8965], ["N", 0.9199, 0.6203, 0.5334], ["Si", 0.7183, 0.8337, 0.3369], ["N", 0.3883, 0.3013, 0.4267], ["Si", 0.7503, 0.4071, 0.142], ["N", 0.7853, 0.8086, 0.9991], ["Si", 0.6462, 0.6823, 0.5163], ["Al", 0.2679, 0.114, 0.9034], ["Si", 0.9309, 0.507, 0.8378], ["N", 0.4739, 0.3568, 0.2002], ["N", 0.551, 0.2076, 0.8166], ["N", 0.2423, 0.892, 0.7244], ["Al", 0.2912, 0.2436, 0.5352], ["N", 0.8968, 0.1291, 0.1989], ["N", 0.1314, 0.0091, 0.5713], ["N", 0.7076, 0.5786, 0.4458], ["N", 0.5647, 0.8111, 0.0499], ["N", 0.2594, 0.0695, 0.0545], ["Si", 0.3605, 0.9732, 0.0408], ["Si", 0.4504, 0.5802, 0.4692], ["Al", 0.4517, 0.0621, 0.315], ["N", 0.8417, 0.5802, 0.9262], ["Si", 0.8346, 0.003, 0.1898], ["N", 0.1631, 0.113, 0.7755], ["Al", 0.5325, 0.8563, 0.4435], ["Al", 0.8629, 0.7807, 0.1371], ["Si", 0.398, 0.5166, 0.888], ["N", 0.4511, 0.5057, 0.7496], ["N", 0.4038, 0.0203, 0.901], ["N", 0.6373, 0.6358, 0.6558], ["Si", 0.7599, 0.6914, 0.9346], ["Al", 0.5408, 0.3242, 0.0637], ["Si", 0.0531, 0.668, 0.2149], ["N", 0.1448, 0.2397, 0.4593], ["Si", 0.8425, 0.0392, 0.4259], ["N", 0.4668, 0.5465, 0.3299], ["Si", 0.8713, 0.2289, 0.2917], ["Si", 0.7475, 0.5931, 0.3005], ["Si", 0.2539, 0.34, 0.7866], ["N", 0.247, 0.5971, 0.3442], ["Al", 0.0286, 0.0735, 0.2534], ["Si", 0.505, 0.8388, 0.1815], ["N", 0.2602, 0.4733, 0.847], ["Si", 0.0753, 0.2134, 0.7358], ["Si", 0.5122, 0.3266, 0.487], ["N", 0.5074, 0.8176, 0.8032], ["N", 0.6082, 0.351, 0.3857], ["N", 0.4634, 0.9793, 0.1563]]}, "run_times": ["r²SCAN and HSE06 on the channel's crystal in our DFT code (4 atoms): 11 s on 16 vCPUs (Intel Xeon).", "melt, quench and vibrations of the glass with PET-MAD, 6 runs (136 atoms): 3,605 to 3,691 s each on 4 vCPUs (AMD EPYC).", "r²SCAN relaxation of the glass in our DFT code, 5 runs (136 atoms): 85 to 642 s each on 16 vCPUs (AMD EPYC, Intel Xeon).", "levels of the glass in our DFT code, once with HSE06 and twice with dielectric-dependent PBE0, 5 runs (136 atoms): 170 to 253 s each on 16 vCPUs (AMD EPYC).", "r²SCAN relaxation of the glass in our DFT code, with no result: 170 s on 16 vCPUs (AMD EPYC).", "melt and quench of the insulator on the channel with PET-MAD, 10 runs (319 atoms): 1,586 to 2,080 s each on 16 vCPUs (AMD EPYC).", "r²SCAN relaxation of the stack in our DFT code, 10 runs (409 atoms): 298 to 858 s each on 16 vCPUs (Intel Xeon)."]}